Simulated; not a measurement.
{"series": "Core levels after adsorption of the compounds MCl3 on amorphous Al₂O₃ with 7.2 OH per nm²", "what_changes": "the central atom M", "about": "These values are gathered from the members' own records, and the series may have further members that aren't given here. A pair of members is compared in the methods that have both. The methods disagree on it if two put it in opposite orders, each by more than any stated margin, and it's otherwise too close to tell if one is within that margin. Signs are counted likewise. A percentage is null where the mean size is within the margin. Agreement between methods doesn't show that they're right.", "quantities": [{"quantity": "shift of the named atom's line from the free molecule's, in eV", "methods_and_checks": ["Plane-wave PAW DFT in VASP 6.6.1, as the difference of total energies with and without a core hole, corrected on a surface for the hole's periodic images. Each functional takes the same structure, which r²SCAN+rVV10 in our DFT code relaxed, mostly from a learned potential's proposal. Each element's binding energies are tied to one measured line, so the functionals' agreement on their size shows little, and it's their changes between members that test them. The runs have a frozen core, and on our test molecules r²SCAN's 2p shifts of Al, Si, P and S were on average 6 to 7% larger than all-electron PySCF's, by up to 0.6 eV, and some metals' were off by as large a share or more. A small shift whose initial- and final-state parts nearly cancel can be off by a larger one. A member with unlike atoms of an element gives the sort that its note names. Unless the quantity names an element, that atom can be of another element from one member to the next, as the one that binds comes first. Outside metals each face has its own zero, its vacuum level, so a change of binding energy between faces includes that of their potentials, and spectra wouldn't show it as it stands. Members can differ in their site and coverage, and their own records have the known errors."], "members": [{"member": "BCl3", "note": "1s of B in BCl3, bonded to 3 Cl, and to O of the surface; counted from free BCl3's B bonded to 3 Cl; its sort is unchecked against measurements", "r²SCAN": -1.89, "HSE06": -1.98, "PBEsol": -1.92}, {"member": "AlCl3", "note": "2p3/2 of Al in AlCl3, bonded to 3 Cl, and to O of the surface; counted from free AlCl3's Al bonded to 3 Cl; its sort is unchecked against measurements", "r²SCAN": -2.6, "HSE06": -2.64, "PBEsol": -2.66}, {"member": "InCl3", "note": "3d5/2 of In in InCl3, bonded to 3 Cl, and to 3 O of the surface; counted from free InCl3's In bonded to 3 Cl; its sort is unchecked against measurements", "r²SCAN": -2.84, "HSE06": -2.84, "PBEsol": -2.93}], "agreement": {"margin": 0.1, "all methods": {"on_each_member's_sign": {"agree": 3, "disagree": 0}, "on_each_pair's_order": {"agree": 3, "disagree": 0}}, "HSE06 against r²SCAN": {"on_each_member's_sign": {"agree": 3, "disagree": 0}, "on_each_pair's_order": {"agree": 3, "disagree": 0}, "mean_difference": -0.0433, "mean_absolute_difference_as_percent_of_the_mean_size": 1.8, "mean_absolute_difference_in_changes_between_members_as_percent_of_their_mean_size": 9.5}, "PBEsol against r²SCAN": {"on_each_member's_sign": {"agree": 3, "disagree": 0}, "on_each_pair's_order": {"agree": 3, "disagree": 0}, "mean_difference": -0.06, "mean_absolute_difference_as_percent_of_the_mean_size": 2.5, "mean_absolute_difference_in_changes_between_members_as_percent_of_their_mean_size": 6.3}}}, {"quantity": "Cl 2p3/2 binding energy from the clean face's vacuum level, in eV", "methods_and_checks": ["Plane-wave PAW DFT in VASP 6.6.1, as the difference of total energies with and without a core hole, corrected on a surface for the hole's periodic images. Each functional takes the same structure, which r²SCAN+rVV10 in our DFT code relaxed, mostly from a learned potential's proposal. Each element's binding energies are tied to one measured line, so the functionals' agreement on their size shows little, and it's their changes between members that test them. The runs have a frozen core, and on our test molecules r²SCAN's 2p shifts of Al, Si, P and S were on average 6 to 7% larger than all-electron PySCF's, by up to 0.6 eV, and some metals' were off by as large a share or more. A small shift whose initial- and final-state parts nearly cancel can be off by a larger one. A member with unlike atoms of an element gives the sort that its note names. Unless the quantity names an element, that atom can be of another element from one member to the next, as the one that binds comes first. Outside metals each face has its own zero, its vacuum level, so a change of binding energy between faces includes that of their potentials, and spectra wouldn't show it as it stands. Members can differ in their site and coverage, and their own records have the known errors."], "members": [{"member": "BCl3", "note": "2p3/2 of Cl in BCl3, bonded to B; its sort is unchecked against measurements", "r²SCAN": 204.19, "HSE06": 204.18, "PBEsol": 204.18}, {"member": "AlCl3", "note": "2p3/2 of Cl in AlCl3, bonded to Al; its sort is unchecked against measurements", "r²SCAN": 204.25, "HSE06": 204.23, "PBEsol": 204.22}, {"member": "GaCl3", "note": "2p3/2 of Cl in GaCl3, bonded to Ga; its sort is unchecked against measurements", "r²SCAN": 204.25, "HSE06": 204.24, "PBEsol": 204.22}, {"member": "InCl3", "note": "2p3/2 of Cl in InCl3, bonded to In, and to Al of the surface; its sort is unchecked against measurements", "r²SCAN": 203.59, "HSE06": 203.59, "PBEsol": 203.58}], "agreement": {"margin": 0.1, "all methods": {"on_each_member's_sign": {"agree": 4, "disagree": 0}, "on_each_pair's_order": {"agree": 3, "disagree": 0, "too_close_to_tell": 3}}, "HSE06 against r²SCAN": {"on_each_member's_sign": {"agree": 4, "disagree": 0}, "on_each_pair's_order": {"agree": 3, "disagree": 0, "too_close_to_tell": 3}, "mean_difference": -0.01, "mean_absolute_difference_as_percent_of_the_mean_size": 0.0, "mean_absolute_difference_in_changes_between_members_as_percent_of_their_mean_size": 2.9}, "PBEsol against r²SCAN": {"on_each_member's_sign": {"agree": 4, "disagree": 0}, "on_each_pair's_order": {"agree": 3, "disagree": 0, "too_close_to_tell": 3}, "mean_difference": -0.02, "mean_absolute_difference_as_percent_of_the_mean_size": 0.0, "mean_absolute_difference_in_changes_between_members_as_percent_of_their_mean_size": 3.9}}}, {"quantity": "shift from the substrate's own line, of a surface atom that the species has changed, in eV", "methods_and_checks": ["Plane-wave PAW DFT in VASP 6.6.1, as the difference of total energies with and without a core hole, corrected on a surface for the hole's periodic images. Each functional takes the same structure, which r²SCAN+rVV10 in our DFT code relaxed, mostly from a learned potential's proposal. Each element's binding energies are tied to one measured line, so the functionals' agreement on their size shows little, and it's their changes between members that test them. The runs have a frozen core, and on our test molecules r²SCAN's 2p shifts of Al, Si, P and S were on average 6 to 7% larger than all-electron PySCF's, by up to 0.6 eV, and some metals' were off by as large a share or more. A small shift whose initial- and final-state parts nearly cancel can be off by a larger one. A member with unlike atoms of an element gives the sort that its note names. Unless the quantity names an element, that atom can be of another element from one member to the next, as the one that binds comes first. Outside metals each face has its own zero, its vacuum level, so a change of binding energy between faces includes that of their potentials, and spectra wouldn't show it as it stands. Members can differ in their site and coverage, and their own records have the known errors."], "members": [{"member": "BCl3", "note": "1s of surface O bonded to H and Al, and to B of the species; its sort is unchecked against measurements", "r²SCAN": 2.81, "HSE06": 2.83, "PBEsol": 2.71}, {"member": "AlCl3", "note": "1s of surface O bonded to H and Al, and to Al of the species; its sort is unchecked against measurements", "r²SCAN": 2.37, "HSE06": 2.37, "PBEsol": 2.25}, {"member": "GaCl3", "note": "1s of surface O bonded to H and Al, and to Ga of the species; its sort is unchecked against measurements", "r²SCAN": 2.05, "HSE06": 2.07, "PBEsol": 1.96}, {"member": "InCl3", "note": "1s of surface O bonded to 3 Al, and to In of the species; its sort is unchecked against measurements", "r²SCAN": -0.1, "HSE06": -0.09, "PBEsol": -0.06}], "agreement": {"margin": 0.1, "all methods": {"on_each_member's_sign": {"agree": 3, "disagree": 0, "too_close_to_tell": 1}, "on_each_pair's_order": {"agree": 6, "disagree": 0}}, "HSE06 against r²SCAN": {"on_each_member's_sign": {"agree": 3, "disagree": 0, "too_close_to_tell": 1}, "on_each_pair's_order": {"agree": 6, "disagree": 0}, "mean_difference": 0.0125, "mean_absolute_difference_as_percent_of_the_mean_size": 0.7, "mean_absolute_difference_in_changes_between_members_as_percent_of_their_mean_size": 0.8}, "PBEsol against r²SCAN": {"on_each_member's_sign": {"agree": 3, "disagree": 0, "too_close_to_tell": 1}, "on_each_pair's_order": {"agree": 6, "disagree": 0}, "mean_difference": -0.0675, "mean_absolute_difference_as_percent_of_the_mean_size": 4.8, "mean_absolute_difference_in_changes_between_members_as_percent_of_their_mean_size": 5.4}}}]}